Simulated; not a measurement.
{"formula": "Fe2PdCl8", "space_group": "C2/m", "property": "refractive index and optical absorption", "method": {"name": "r²SCAN+U+rVV10 by independent particles, moved to HSE06's gap, without excitons, local fields, phonons or spin–orbit coupling", "program": "dft", "known_error": "We have no test on magnets, and in our tests on 54 other crystals with direct gaps over 1.2 eV, it missed the refractive index measured below the gap by 3% on average."}, "notes": ["In a magnet one shift for all transitions is crude, and those within an ion's own shell, which colour many such crystals, are missing.", "The onsets share the error of HSE06's gap. In our tests on 44 magnetic insulators of 3d metals, HSE06 missed the measured gap, mostly an edge of absorption, by 0.7 eV on average, and was usually too wide.", "The remaining notes are on the crystal's structure and ground state.", "In our tests on five chlorides and bromides, the gap in r²SCAN with a U was up to 1.5 eV too narrow.", "r²SCAN+U+rVV10 can choose the wrong magnetic order, or give one to a crystal that really has none."], "values": {"refractive_index_at_long_wavelengths": 1.93, "electronic_permittivity": 3.72, "refractive_index_at_589_nm": 2.02, "refractive_index_at_589_nm_by_polarisation": {"along b": 1.92, "at 30° from c": 1.99, "at 33° from a": 2.16}, "birefringence_at_long_wavelengths": 0.192, "birefringence_at_589_nm": 0.24, "abbe_number": 12, "onset_of_direct_absorption_at_1_per_μm_eV": 3.2, "onset_above_band_gap_eV": 0.33, "onset_of_direct_absorption_at_10_per_μm_eV": 3.58, "direct_absorption_at_589_nm_per_μm": 0, "efficiency_of_an_ideal_solar_cell_0.5_μm_thick_by_direct_absorption_percent": 3.7}, "structure": {"cell": {"a": 11.827, "b": 7.208, "c": 6.75, "beta": 93.58}, "sites": [["Fe", "4i", 0.2084, 0, 0.3287], ["Pd", "2a", 0, 0, 0], ["Cl", "4i", 0.1594, 0, 0.6331], ["Cl", "4i", 0.3882, 0, 0.3084], ["Cl", "8j", 0.1171, 0.2282, 0.145]], "relaxed_in": "r²SCAN+U+rVV10 (U = 2.5 eV on Fe)", "starting_structure": "a calculated one, made by putting other elements into a structure from the Materials Project or the Crystallography Open Database and relaxing it with the learned potential PET-OMat"}, "ground_state": {"method": "r²SCAN+U+rVV10", "program": "dft", "energy_above_hull_meV_per_atom": 76, "magnetic_order": "antiferromagnetic"}, "notes_on_the_results": {"notes": ["Every transition is moved up by 1.28 eV, which makes the least direct gap 2.87 eV, as in HSE06. That is also its band gap.", "The transition across r²SCAN+U+rVV10's least direct gap is forbidden or nearly so: its Kane energy 2|p|²/m is under 0.01 eV. No transition at that point up to 3.0 eV higher has a mean Kane energy of 1 eV.", "Direct absorption that is under 1 per μm, but can still matter in a thick piece, begins at the least direct gap of 2.87 eV.", "Some polarisation reaches 1 per μm at 2.95 eV, and at 3.27 eV all of them do, a spread of 0.33 eV. The first polarisation lies perpendicular to the bc plane and the last at 29° from a, 33° apart. In between, the strongest absorption falls back to 0.37 per μm, at 3.16 eV.", "Up to 10 eV, the mean ε₂, smoothed by 0.1 eV, has 5 peaks, of which the lowest in energy and the most prominent are 3.1 at 3.7 eV, 4.6 at 4.6 eV, 2.9 at 6.3 eV and 1.5 at 7.6 eV.", "Sunlight (AM1.5G) offers 2.6 mA/cm² above the band gap of 2.87 eV, of which a film 500 nm thick on a mirror, with no reflection at its front, absorbs 1.6. With only the radiative loss of a perfect absorber with that gap, a film's efficiency would be 3.7%."]}, "run_times": {"this_property": ["HSE06 single point with band energies (22 atoms, 18 k-points, bands at 4 k-points, spin-polarised): 72 s on 32 vCPUs (Intel Xeon).", "r²SCAN+U+rVV10 single point with independent-particle optics (22 atoms, 72 k-points, 240 bands, k·p interpolation between the k-points, spin-polarised): 1.8 min on 16 vCPUs (Intel Xeon).", "r²SCAN+U+rVV10 single point with independent-particle optics (22 atoms, 72 k-points, 1 k-point for the optics, 69 empty bands, spin-polarised): 75 s on 16 vCPUs (AMD EPYC).", "Together these used 88 vCPU-minutes."]}}